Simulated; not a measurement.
{"formula": "AcInPuO6", "space_group": "P-31c", "property": "refractive index and optical absorption", "method": {"name": "r²SCAN by independent particles, moved to HSE06's gap, without excitons, local fields, phonons or spin–orbit coupling", "program": "dft", "known_error": "In our test on PbTe, whose gap spin–orbit coupling nearly closes, this method falsely made it a solar cell of 28% efficiency."}, "notes": ["Spin–orbit coupling, which is left out, splits a partly filled f shell, and may change the gap and this spectrum markedly.", "The onsets share the error of HSE06's gap. We have no test on such magnets, and in our tests on four magnetic dioxides of actinides HSE06 missed the measured gap by 0.3 eV on average.", "Coordinates of k are in the reciprocal axes of the conventional cell.", "The remaining notes are on the crystal's structure and ground state.", "A partly filled 5f shell has several states in r²SCAN, and a calculation can end in one that is up to 0.1 eV per atom above the lowest, with another gap and another ranking of the magnetic orders.", "r²SCAN puts the filled 5f levels of plutonium too high and the empty ones too low, so the real gap may be much wider than r²SCAN's, as it was by 1.5 to 2 eV in our tests of three dioxides.", "The ground state's two gaps alone don't show whether spin–orbit coupling has inverted the bands.", "With spin–orbit coupling a gap in r²SCAN is usually too narrow, unless the bands are inverted, so it needn't be nearer the real one than the gap without.", "r²SCAN can choose the wrong magnetic order, or give one to a crystal that really has none."], "caution": "Some of these results are doubtful; see the notes after them.", "structure": {"cell": {"a": 5.555, "c": 10.821}, "sites": [["In", "2c", "1/3", "2/3", 0.25], ["Ac", "2b", 0, 0, 0], ["Pu", "2d", "2/3", "1/3", 0.25], ["O", "12i", 0.015, 0.3697, 0.6424]], "relaxed_in": "r²SCAN", "starting_structure": "a calculated one from the Alexandria database"}, "values": {"refractive_index_at_long_wavelengths": 2.04, "electronic_permittivity": 4.18, "refractive_index_at_589_nm": 2.12, "refractive_index_at_589_nm_by_polarisation": {"across c": 2.17, "along c": 2.02}, "birefringence_at_long_wavelengths": 0.11, "birefringence_at_589_nm": 0.142, "abbe_number": null, "onset_of_direct_absorption_at_1_per_μm_eV": 2.71, "onset_above_band_gap_eV": 0.02, "onset_of_direct_absorption_at_10_per_μm_eV": 3.61, "direct_absorption_at_589_nm_per_μm": 0, "efficiency_of_an_ideal_solar_cell_0.5_μm_thick_by_direct_absorption_percent": 6.8}, "ground_state": {"method": "r²SCAN", "program": "dft", "energy_above_hull_meV_per_atom": 85, "magnetic_order": "ferromagnetic", "kind_of_order_is_decided_in_this_method": false}, "notes_on_the_results": {"notes": ["Spin–orbit coupling takes much of r²SCAN's gap, so this spectrum, which lacks it, may be far from the real one.", "Every transition is moved up by 1.82 eV, which makes the least direct gap 2.71 eV, as in HSE06. That is also its band gap, to within 0.02 eV.", "The transition across r²SCAN's least direct gap, at a point near k = (0.4, 0.2, 0), is forbidden or nearly so: its Kane energy 2|p|²/m is under 0.01 eV. No transition at that point up to 3.0 eV higher has a mean Kane energy of 1 eV.", "The polarisations' onsets lie close together: their spread, from where one reaches 1 per μm to where all do, is 0.02 eV.", "Up to 10 eV, the mean ε₂, smoothed by 0.1 eV, has 7 peaks, of which the lowest in energy and the most prominent are 0.38 at 2.9 eV, 2.3 at 4.2 eV, 4.5 at 6.3 eV and 4.2 at 7.6 eV.", "The mean index rises by 0.0809 from 656 to 486 nm, for an Abbe number of 13.8, which doesn't count, since the crystal absorbs at or near those wavelengths.", "Sunlight (AM1.5G) offers 4.0 mA/cm² above the band gap of 2.70 eV, of which a film 500 nm thick on a mirror, with no reflection at its front, absorbs 3.1. With only the radiative loss of a perfect absorber with that gap, a film's efficiency would be 6.8%. That is as uncertain as the absorption near the edge.", "The shift exceeds the gap that it corrects, so the strength of the absorption near the edge is uncertain. Where that absorption is strong, the index is uncertain too, even at long wavelengths. In a magnet one shift for all transitions is crude, and those within an ion's own shell, which colour many such crystals, are missing. With Pu, spin–orbit coupling could lower the edge by anything from almost nothing to about 1.2 eV, and no value from this spectrum is corrected for that. If p, d or f levels of Pu form a band edge, spin–orbit coupling mixes them, which can brighten a weak or forbidden transition, though not one that parity forbids. r²SCAN misplaces the f levels of Pu, so the transitions from or to them are unreliable.", "The remaining notes are on the crystal's structure and ground state.", "The ground state's moments on plutonium are the spins alone, without the orbital moments that spin–orbit coupling brings. The real moments on plutonium, and their order, may be quite different, or they may vanish.", "The magnetic order is undecided, since the lowest states are too close to rank with confidence."]}, "run_times": {"this_property": ["HSE06 single point with band energies, 2 runs (18 atoms, 32 k-points, bands at 2 k-points, spin-polarised): 2.4 to 12 min each on 32 vCPUs (Intel Xeon).", "PBEsol+U single point, 2 runs (18 atoms, 12 k-points, spin-polarised): 14 to 18 s each on 4 vCPUs (Intel Xeon).", "PBEsol+U search for the lowest filling of the orbitals (18 atoms, 12 k-points, spin-polarised, light settings): 3.8 min on 4 vCPUs (Intel Xeon).", "r²SCAN single point with independent-particle optics, 2 runs (18 atoms, 196 k-points, spin-polarised): 63 s (1 k-point for the optics, 73 empty bands) and 19 min (108 empty bands, k·p interpolation between the k-points) on 16 vCPUs (Intel Xeon).", "Together these used 13 vCPU-hours."]}}